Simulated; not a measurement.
{"formula": "Ag5Au4Zn4", "space_group": "I4/m", "property": "Mössbauer parameters", "of": {"nucleus": "197Au"}, "method": {"name": "r²SCAN", "program": "dft", "known_error": "Those of linear gold(I) were 11 to 38% too small, and those of square-planar gold(III) up to 1.9 mm/s off, most of all where the measured one is near zero."}, "notes": ["Spin–orbit coupling is left out, which can move the gradients at and beside Au. In our tests it moved some heavy elements' by next to nothing, and Bi's in Bi₂Se₃ by over half."], "structure": {"cell": {"a": 10.194, "c": 4.084}, "sites": [["Ag", "2a", 0, 0, 0], ["Ag", "8h", 0.3116, 0.4465, 0], ["Au", "8h", 0.0916, 0.6226, 0], ["Zn", "8h", 0.142, 0.2359, 0]], "relaxed_in": "r²SCAN", "starting_structure": "a calculated one from the Alexandria database"}, "values": {"sites": {"Au": {"isomer_shift_mm_per_s": null, "quadrupole_splitting_mm_per_s": 0.43, "Vzz_1e21_V_per_m2": 4.02, "asymmetry": 0.21, "Vzz_axis": "at right angles to c"}}}, "ground_state": {"method": "r²SCAN", "program": "dft", "energy_above_hull_meV_per_atom": 55, "magnetic_order": "none"}, "notes_on_the_results": {"notes": ["The parameters are for atoms at rest. Velocities are for the γ ray of 77.3 keV. The splitting has the sign of eQVzz, for the ground level's tabulated quadrupole moment Q of +547 mb (Stone, IAEA, INDC(NDS)-0833, 2021).", "At Au the isomer shift comes out as +1.33 mm/s.", "By Löwdin's projections in the DFT code, Au's d orbitals hold 9.79 electrons, and dxy + dx²−y² − (dxz + dyz)/2 − dz² is 0.00, with z along the axis of Vzz. These counts move charge from anions to cations, so they compare only between sites with like neighbours, and to about 0.03 electron. A positive imbalance makes Vzz more positive, but uneven p orbitals, which aren't counted, often outweigh it.", "The isomer shift is against a source in Pt, from the density at the nucleus by a straight line that is fitted to the measured shifts of 12 sites. It misses those by nearly a fifth of their range, so the shift isn't given as a value."]}, "run_times": {"this_property": ["r²SCAN single point with electric field gradients (13 atoms, 1,029 k-points): 60 s on 4 vCPUs (Intel Xeon).", "r²SCAN single point with electric field gradients on a coarser k-mesh as a check (13 atoms, 648 k-points): 72 s on 4 vCPUs (Intel Xeon).", "r²SCAN single point (13 atoms, 648 k-points): 22 s on 16 vCPUs (Intel Xeon).", "Together these used 15 vCPU-minutes."]}}